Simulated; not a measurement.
{"material": "amorphous Hf₅₈Y₂₀Nb₁₆Zr₆ oxide", "nominal_atomic_percent": {"Hf": 19.46, "Nb": 5.37, "O": 66.44, "Y": 6.71, "Zr": 2.01}, "how_its_cells_were_made": "The learned potential PET-MAD-S 1.6 cooled 6 melts of about 99 atoms (starting temperature 3800 to 4500 K) at 84 to 99 K/ps, with its pressure corrected to DFT's, to 45% of their starting temperature, and then to 300 K in a few ps. VASP, in r²SCAN+rVV10 without spin, then relaxed each glass's atoms and volume at 0 K. Springs kept the hot anions from pairing. So fast a quench leaves more disorder than a real glass has, and the composition may really crystallise or unmix.", "cell": "Number 3 of 6. One cell's values scatter about the glass's.", "atoms_in_the_cell": {"Hf": 20, "Nb": 5, "O": 67, "Y": 7, "Zr": 2}, "structure": {"method": "A learned potential's quench, last relaxed in r²SCAN+rVV10 by our DFT code.", "cubic_cell_side_angstrom": 10.904, "positions_angstrom": {"Hf": [[10.11, 0.34, 0.61], [5.36, 1.1, 2.74], [5.6, 7.11, 2.81], [0.48, 7.79, 1.48], [5.85, 7.75, 8.32], [9.22, 3.64, 6.35], [2.76, 7.36, 7.39], [2.1, 1.73, 0.03], [8.14, 7.36, 10.9], [7.8, 6.63, 5.84], [6.78, 4.73, 8.37], [4.07, 10.65, 8.24], [0.56, 9.14, 9.35], [4.43, 9.23, 4.97], [10.43, 1.16, 4.12], [8.71, 9.2, 7.63], [6.64, 10.27, 10.54], [1.66, 4.23, 5.75], [2.48, 6.92, 3.98], [8.01, 1.59, 8.66]], "Nb": [[3.01, 3.94, 8.78], [0.93, 4.32, 2.48], [4.69, 4.05, 3.44], [9.02, 3.8, 0.24], [2.42, 10.48, 2.53]], "O": [[7.02, 6.45, 1.41], [3.03, 3.23, 6.98], [9.49, 7.22, 1.58], [6.2, 5.11, 3.7], [9.5, 7.77, 6.24], [3.84, 5.68, 2.93], [4.56, 7.27, 4.66], [9.44, 0.33, 2.47], [4.94, 0.16, 6.32], [7.66, 7.35, 3.96], [10.29, 4.75, 1.53], [10.16, 2.35, 0.08], [4.05, 6.9, 9.01], [2.35, 8.54, 5.63], [6.08, 0.82, 9.05], [7.47, 3.26, 9.87], [2.72, 5.97, 5.91], [6.77, 6.36, 9.59], [3.12, 8.81, 3.3], [4.42, 8.69, 7.11], [0.75, 0.3, 9.9], [6.11, 6.07, 7.0], [2.88, 3.47, 4.19], [2.5, 0.37, 7.22], [10.64, 10.05, 7.57], [9.22, 5.48, 10.24], [5.23, 2.42, 4.48], [3.41, 3.49, 10.6], [8.67, 4.99, 4.95], [1.24, 7.41, 10.4], [10.84, 2.98, 3.36], [2.57, 9.2, 8.94], [1.51, 2.79, 9.2], [2.01, 5.48, 8.43], [7.93, 3.65, 1.65], [10.45, 9.31, 0.31], [6.94, 0.46, 3.73], [5.83, 9.09, 3.44], [5.0, 3.87, 8.71], [8.57, 5.36, 7.51], [3.94, 0.13, 3.87], [6.18, 0.79, 0.94], [8.52, 0.28, 10.12], [4.96, 9.3, 9.8], [2.1, 9.2, 1.09], [1.37, 0.07, 4.15], [0.99, 5.36, 4.2], [8.94, 2.01, 5.18], [7.07, 8.4, 6.71], [9.74, 10.15, 4.88], [7.29, 3.02, 7.14], [4.58, 7.64, 1.16], [0.02, 4.64, 6.78], [1.89, 3.19, 1.47], [5.07, 3.03, 1.93], [0.56, 8.11, 3.63], [3.61, 1.06, 9.74], [7.57, 9.11, 0.99], [9.65, 8.0, 9.11], [3.54, 0.76, 1.52], [1.63, 6.26, 2.0], [1.02, 0.66, 1.56], [0.83, 7.74, 7.56], [7.38, 8.84, 9.22], [0.8, 2.18, 5.75], [8.01, 0.16, 7.25], [9.68, 2.48, 8.06]], "Y": [[3.09, 1.47, 5.43], [0.61, 1.28, 7.83], [6.81, 1.3, 5.7], [5.31, 2.46, 10.55], [8.05, 9.52, 3.21], [10.61, 6.05, 8.48], [8.46, 5.51, 2.84]], "Zr": [[3.36, 8.03, 10.63], [0.25, 8.88, 5.54]]}}, "density": {"method": "The volume that VASP's r²SCAN+rVV10 gave after the learned potential's quench.", "known_error": "It was 4% from the measured density (root mean square) in 45 oxide glasses and dense films.", "g_per_cm3": 7.57}, "thermal_conductivity": {"method": "Calculated by the harmonic theory of Allen and Feldman, in r²SCAN+rVV10 without spin, by our plane-wave PAW DFT code. That relaxed the cell's atoms again at its volume, to 0.003 eV/Å, and found its force constants by perturbation theory, at 500 eV and Γ. They were interpolated to 4×4×4 wavevectors, with the long-ranged forces of the Born charges. A mode's diffusivity sums its couplings to the others by the heat flux, and we gave that sum's delta function a Gaussian's standard deviation of 1.1 meV, which is four spacings of the lower half of the modes. The modes have Bose–Einstein statistics, and the structure is frozen at every temperature. Anharmonicity, the long free paths of sound waves, any electrons' heat and a film's interfaces are left out.", "known_error": "It usually reads low, and it failed its check on films. For about 55 bulk oxide glasses at room temperature, it gave a median 0.8 of the measured value, and 0.65 to 1.1 for eight in ten. About a quarter of those were measured as diffusivities, which we multiplied by our own heat capacities. For 19 oxide and nitride films the median was 0.8 too, but that range was 0.5 to 1.6, and it predicted the changes between one laboratory's films no better than assuming none. In–Zn and In–Ga–Zn oxides read 0.45 to 0.75, and no oxide of Hf or Zr could be checked. Other temperatures are nearly unchecked, and the cold values can be much lower still, as Si₃N₄'s was at 100 K.", "at_300_k_w_per_m_k": 0.871, "along_x_y_and_z_at_300_k_w_per_m_k": [0.858, 0.884, 0.871], "by_temperature_w_per_m_k": {"100 K": 0.433, "150 K": 0.598, "200 K": 0.721, "250 K": 0.808, "300 K": 0.871, "400 K": 0.949, "500 K": 0.992, "600 K": 1.02}}, "dielectric_response": {"method": "Perturbation theory in r²SCAN+rVV10 by our DFT code, on a shifted 2×2×2 mesh, with the ions' part from the harmonic modes at Γ. One soft mode can dominate that part in a cell.", "known_error": "These weren't themselves checked against measurements. In 356 oxide cells both constants were a median 2% above those of a method in VASP, whose static constant erred by about 25% against measured oxides. That one was 1.6 to 1.8 times too high for five of nine films with much La or Zr, and only 0.4 to 0.6 of the four highest measured constants, those of Nb₂O₅, SrTa₂O₆, LaLuO₃ and a bismuth borate.", "electronic_dielectric_constant": 4.36, "static_dielectric_constant": 20.1, "mean_born_charges_e": {"Hf": 5.06, "Nb": 5.52, "O": -2.5, "Y": 4.01, "Zr": 5.16}}, "run_times": ["r²SCAN+rVV10 relaxation, perturbation theory with a field and Allen–Feldman sums in our DFT code (101 atoms): 723 s on 16 vCPUs (AMD EPYC)."]}